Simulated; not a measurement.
{"formula": "Bi2In2Se5", "space_group": "P-3m1", "property": "Seebeck coefficient against doping and temperature", "of": {"carriers": "electrons"}, "method": {"name": "Boltzmann equation at a constant relaxation time, on r²SCAN's bands with spin–orbit coupling and without rVV10", "program": "The DFT code and BoltzTraP2 26.3.1", "known_error": "In our tests on six undoped semimetals at 300 K, it had the wrong sign in four, and missed the measured coefficients by 9 to 177 μV/K. In later tests with the DFT code on ScAs and WSi₂, whose bands overlap by over 1 eV, it had the right signs, and missed their small coefficients by up to 7 μV/K. Our only test on a doped crystal whose bands overlap by over 0.1 eV in r²SCAN was Cu₃SbSe₄, which is really a semiconductor, and there it missed measured coefficients by up to 340 μV/K. Our checks add no k-points between the lines that a note describes, so a value can occasionally be off by several times what they show, above all where many bands cross near an edge, as in a supercell."}, "notes": ["Each mass is that of one parabolic band with as many electrons and the same conductivity or Seebeck coefficient. Those are of the electrons alone, and count the undoped crystal's own among them.", "The values without an axis are for grains of all orientations side by side.", "While one sign of carrier conducts, the coefficient depends on how the relaxation time changes with energy, and not on its length. The second set of values has scattering in proportion to the density of states, which in doped crystals missed measurements by more, nearly always falling short, and sometimes had the wrong sign. Among undoped semimetals it had the measured sign in CoSi, NbP, NbAs, TaAs and ScAs, but on r²SCAN's bands not in Fe₂VAl.", "Doping only moves the Fermi level in the static crystal's bands, which is crude at 10²¹ per cm³. Phonon drag and polarons are left out, and whether the crystal can be so doped or so heated isn't calculated."], "caution": "Some of these results are doubtful; see the notes after them.", "values": {"net_doping_per_cm3": [1e+18, 1e+19, 1e+20, 1e+21], "seebeck_coefficient_microvolt_per_K": {"300 K": [6, 6, 1, -26], "600 K": [3, 3, -2, -38], "900 K": [-3, -4, -7, -37]}, "seebeck_coefficient_with_scattering_by_density_of_states_microvolt_per_K": {"300 K": [8, 8, 7, -12], "600 K": [4, 4, 4, -3], "900 K": [2, 2, 2, 2]}, "seebeck_coefficient_by_axis_microvolt_per_K": {"a": {"300 K": [10, 10, 7, -19], "600 K": [12, 11, 8, -27], "900 K": [8, 8, 5, -25]}, "c": {"300 K": [-19, -20, -34, -45], "600 K": [-37, -38, -47, -71], "900 K": [-53, -53, -57, -74]}}, "conductivity_over_relaxation_time_1e18_per_ohm_m_s": {"300 K": [51, 51, 50, 64], "600 K": [57, 57, 56, 67], "900 K": [63, 63, 63, 71]}, "conductivity_over_relaxation_time_by_axis_1e18_per_ohm_m_s": {"a": {"300 K": [66, 65, 64, 70], "600 K": [70, 70, 70, 75], "900 K": [77, 77, 77, 80]}, "c": {"300 K": [21, 21, 22, 52], "600 K": [29, 29, 30, 51], "900 K": [36, 36, 37, 52]}}, "undoped_seebeck_coefficient_microvolt_per_K": {"300 K": 6, "600 K": 4, "900 K": -3}, "undoped_seebeck_coefficient_with_scattering_by_density_of_states_microvolt_per_K": {"300 K": 8, "600 K": 4, "900 K": 2}, "undoped_seebeck_coefficient_by_axis_microvolt_per_K": {"a": {"300 K": 10, "600 K": 12, "900 K": 8}, "c": {"300 K": -19, "600 K": -37, "900 K": -53}}, "undoped_conductivity_over_relaxation_time_1e18_per_ohm_m_s": {"300 K": 51, "600 K": 57, "900 K": 63}, "undoped_conductivity_over_relaxation_time_by_axis_1e18_per_ohm_m_s": {"a": {"300 K": 66, "600 K": 71, "900 K": 77}, "c": {"300 K": 21, "600 K": 29, "900 K": 36}}, "undoped_carriers_of_each_sign_per_cm3": {"300 K": 3.4e+20, "600 K": 4.2e+20, "900 K": 5.7e+20}, "fermi_level_above_the_conduction_band_bottom_eV": {"300 K": [0.38, 0.38, 0.4, 0.51], "600 K": [0.38, 0.38, 0.4, 0.5], "900 K": [0.38, 0.38, 0.39, 0.49]}, "conductivity_mass_in_electron_masses": {"300 K": [0.53, 0.53, 0.51, 0.49], "600 K": [0.52, 0.52, 0.52, 0.55], "900 K": [0.56, 0.57, 0.57, 0.63]}, "seebeck_mass_in_electron_masses": {"300 K": [1.4, 1.4, 1.5, 1.5], "600 K": [1.4, 1.4, 1.4, 1.5], "900 K": [1.3, 1.3, 1.4, 1.4]}, "highest_power_factor_over_relaxation_time_1e10_W_per_m_K2_s": {"300 K": 4.4, "600 K": 9.8, "900 K": 9.5}, "doping_at_that_power_factor_per_cm3": {"300 K": 1e+21, "600 K": 1e+21, "900 K": 1e+21}, "seebeck_coefficient_at_that_power_factor_microvolt_per_K": {"300 K": -26, "600 K": -38, "900 K": -37}, "overlap_of_these_bands_eV": 0.53}, "structure": {"cell": {"a": 4.157, "c": 16.326}, "sites": [["Bi", "2c", 0, 0, 0.322], ["In", "2d", "1/3", "2/3", 0.1005], ["Se", "1a", 0, 0, 0], ["Se", "2d", "1/3", "2/3", 0.4157], ["Se", "2d", "1/3", "2/3", 0.799]], "relaxed_in": "r²SCAN+rVV10", "starting_structure": "a calculated one from the Alexandria database"}, "ground_state": {"method": "r²SCAN+rVV10", "program": "dft", "energy_above_hull_meV_per_atom": 59, "magnetic_order": "none"}, "notes_on_the_results": {"notes": ["The undoped crystal's own electrons and holes change the coefficient by 10 μV/K or more up to 10²¹ per cm³ at 300 K, up to 10²¹ at 600 K and up to 10²¹ at 900 K, and the second set's often at heavier doping and lower temperature too. Those values, of which some even have their sign reversed, hang on the overlap, and on giving electrons and holes the same relaxation time. r²SCAN can close a real gap. HSE06 gives these bands no gap.", "The bands have an overlap of 0.53 eV, against an overlap of 0.42 eV without spin–orbit coupling. A narrow gap or an overlap can change much with the method, and these results with it.", "The sums count the calculated bands' states within 1.2 eV of the band edges, with BoltzTraP2's limit on the Fermi function's argument (fd._FD_XMAX) set to 60. For the second set, our script finds the mean squared velocity at each energy in bins of 0.005 meV, on up to eight randomly shifted k-meshes.", "BoltzTraP2 interpolated the bands from 5,003 k-points that symmetry leaves distinct, and misses further points near the edges by about 1 meV. The crystal's lattice planes lie up to 16.3 Å apart, so each k-point near a band edge was put on a line of 16 across the zone, at right angles to those planes. As a check, the sums were repeated with lines of half as many, and with a Fourier series that is smoother from one line to the next, and on a coarser mesh of the interpolated bands, each time with other random shifts. That changes the given tables of Seebeck coefficients and conductivities by 2% or less, with a coefficient's size taken as at least 86 μV/K and at most 500.", "If the real crystal has a gap, even HSE06 may leave it too narrow or closed, since the structure was relaxed without one, which can move the bonds that set it.", "The undoped values hang on the overlap, and the coefficient above all on the assumption that electrons and holes have the same relaxation time. At 900 K the two sets disagree even in its sign, so the bands alone don't settle it.", "The highest power factor is sought among the dopings of 10¹⁷ to 10²¹ per cm³ that give the coefficient the carriers' own sign, and leave the Fermi level within 0.5 eV of the overlap. At 300, 600 and 900 K it is still rising at one of those limits. At 300, 600 and 900 K its coefficient is under 100 μV/K in size, so the carriers' own conduction of heat would leave a poor thermoelectric.", "The remaining notes are on the crystal's structure and ground state.", "Spin–orbit coupling takes the ground state's density of states at the Fermi level from 0.16 to 0.22 per eV per atom."]}, "run_times": {"this_property": ["r²SCAN single point, 2 runs (9 atoms): 9 s (72 k-points) and 22 s (441 k-points) on 4 vCPUs (AMD EPYC).", "r²SCAN single point with band energies, 2 runs (9 atoms, 225 k-points): 11 s (bands at 115 k-points) and 25 s (bands at 401 k-points) on 16 vCPUs (AMD EPYC).", "r²SCAN single point with band energies, 2 runs (9 atoms, 225 k-points): 22 s (bands at 21 k-points) and 29 s (bands at 35 k-points) on 4 vCPUs (AMD EPYC).", "r²SCAN+SOC single point with band energies, 4 runs (9 atoms, 300 k-points): from 38 s (bands at 27 k-points) to 80 s (bands at 261 k-points) on 16 vCPUs (AMD EPYC), summing to 4.3 min.", "r²SCAN+SOC single point with band energies, 18 runs (9 atoms, 300 k-points): from 64 s to 6.0 min (both of those: bands at 240 k-points) on 16 vCPUs (Intel Xeon), summing to 41 min.", "BoltzTraP2, band interpolation and Boltzmann transport, 2 runs (9 atoms, 7 bands, 5,003 irreducible k-points): 4.1 to 4.3 min each on 16 vCPUs (AMD EPYC).", "BoltzTraP2, band interpolation and Boltzmann transport, 2 runs (9 atoms, 7 bands): 1.8 min (2,519 irreducible k-points) and 4.1 min (5,003 irreducible k-points) on 4 vCPUs (AMD EPYC).", "Together these used 15 vCPU-hours."]}}